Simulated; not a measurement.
{"formula": "K4Nb2Si8O23", "space_group": "P-1", "property": "surface energy and band edges", "of": {"face": "(0 1 1)", "termination": "K (out of KO), with O at 0.83 Å, Nb at 1.32 Å, O at 2.10 Å, O at 2.29 Å, O (out of KO) at 2.44 Å and KO3 at 2.72 Å beneath it as cut"}, "method": {"name": "r²SCAN on a slab", "program": "dft"}, "notes": ["The cut isn't flat, but goes round some atoms.", "The cut breaks 22.9 K–O (2.74 to 3.54 Å) and 5.1 Nb–O (2.00 to 2.01 Å) bonds per nm², for the two new faces together.", "The slab is bare and stoichiometric. A learned potential (PET-OMat) chose its cut and starting positions, from which r²SCAN relaxed it, with its middle held.", "The remaining notes are on the crystal's structure and ground state.", "In a wide-gap oxide of Ti, V, Nb, Ta, Mo or W, the gap in r²SCAN is typically 0 to 15% below the measured edge of absorption, by our tests."], "caution": "Some of these results are doubtful; see the notes after them.", "values": {"surface_energy_J_per_m2": null, "ionisation_energy_eV": null, "electron_affinity_eV": null}, "structure": {"cell": {"a": 6.751, "b": 7.84, "c": 10.969, "alpha": 76.22, "beta": 89.83, "gamma": 72.34}, "sites": [["K", "2i", 0.2768, 0.2503, 0.4737], ["K", "2i", 0.3285, 0.1802, 0.1433], ["Nb", "2i", 0.2145, 0.7838, 0.6989], ["Si", "2i", 0.0188, 0.4077, 0.7822], ["Si", "2i", 0.1782, 0.8045, 0.0134], ["Si", "2i", 0.1746, 0.7968, 0.3801], ["Si", "2i", 0.4773, 0.3234, 0.7705], ["O", "1a", 0, 0, 0], ["O", "2i", 0.0042, 0.3792, 0.2521], ["O", "2i", 0.0497, 0.0079, 0.3114], ["O", "2i", 0.0964, 0.648, 0.3263], ["O", "2i", 0.0808, 0.6442, 0.0831], ["O", "2i", 0.1515, 0.7511, 0.5284], ["O", "2i", 0.2588, 0.7777, 0.8813], ["O", "2i", 0.2611, 0.2752, 0.795], ["O", "2i", 0.372, 0.8019, 0.1032], ["O", "2i", 0.3861, 0.9114, 0.643], ["O", "2i", 0.4205, 0.7583, 0.3475], ["O", "2i", 0.4451, 0.5392, 0.7419]], "relaxed_in": "r²SCAN", "starting_structure": "a calculated one from the Materials Project", "slab": {"atoms": 111, "thickness_A": 20.5, "surface_cell": {"a": 6.75, "b": 11.87, "gamma": 78.6}}}, "ground_state": {"method": "r²SCAN", "program": "dft", "energy_above_hull_meV_per_atom": 0, "magnetic_order": "none"}, "notes_on_the_results": {"notes": ["More than 3.5 Å below the face, neighbouring atoms move 0.5 Å against each other as the slab relaxes, so it may no longer be a piece of this crystal. So its figures are unreliable, and none is given as a value."], "on_the_method": {"known_error": "None applies, since it gives no value."}}, "run_times": {"this_property": ["The learned potential PET-OMat, first guess at the structure, which DFT may not use (37 atoms): 13 s on 4 vCPUs (Intel Xeon).", "The learned potential PET-OMat, screening and relaxations of candidate slabs, 4 runs: from 3.0 min (at most 128 atoms, 1 face) to 26 min (at most 128 atoms, 14 faces) on 16 vCPUs, summing to 41 min.", "r²SCAN relaxation in a fixed cell, 6 runs (cell with vacuum): from 18 s (37 atoms, 9 k-points, 8 steps) to 99 s (74 atoms, 9 k-points, 9 steps) on 16 vCPUs, summing to 5.7 min.", "r²SCAN single point, 10 runs: from 8 s (37 atoms, 9 k-points, cell with vacuum) to 38 s (74 atoms, 6 k-points, cell with vacuum) on 16 vCPUs, summing to 3.5 min.", "r²SCAN single point with band energies, 4 runs: from 12 s (37 atoms, 18 k-points, bands at 1 k-point) to 1.8 min (74 atoms, 9 k-points, bands at 20 k-points, cell with vacuum) on 16 vCPUs, summing to 4.5 min.", "r²SCAN single point with band energies (37 atoms, 12 k-points, bands at 1 k-point): 20 s on 4 vCPUs (Intel Xeon).", "HSE06 single point with band energies (37 atoms, 12 k-points, bands at 1 k-point): 22 s on 16 vCPUs (AMD EPYC).", "HSE06 single point (74 atoms, 4 k-points, cell with vacuum): 1.8 min on 16 vCPUs (Intel Xeon).", "Together these used 15 vCPU-hours.", "These runs were for 3 cuts of its faces together."]}}